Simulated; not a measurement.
{"formula": "K3Sc2US6", "space_group": "C2/m", "property": "relaxed structure and formation energy", "method": {"name": "r²SCAN", "program": "dft", "known_error": "On compounds of Pa to Cm in our tests, with or without rVV10, it missed over 50 measured formation enthalpies by 0.07 to 0.08 eV per atom and 147 volumes by 2.2% on average. Its competing phases and elements may have used any of our builds. Put on one zero, their energies agreed within 0.13 meV per atom in nine of ten, but about one magnetic run in fifty ended in another state."}, "notes": ["A learned potential took the relaxation's first steps, and DFT finished it. No distortion of lower symmetry was looked for, except any that an order of spins or orbitals brings, so the crystal may be unstable against one.", "The values with spin–orbit coupling rest on a further run, with no atom moved and the spins started along c. All the others leave it out. With Pa to Cm we haven't tested the coupling's effect on the formation energy against measurement, and it can differ much between functionals and between programs.", "The hull is built from a list of measured and predicted phases of these elements, in the same method. Most of those were relaxed by a learned potential and then loosely by DFT, which in a few left the potential's cell as it was.", "In our tests the cohesive energies of 22 transition metals missed by 0.4 eV per atom on average, and a compound carries its elements' errors in proportion.", "In our tests the cohesive energies of Th to Cm missed by up to 1 eV per atom.", "A label such as K1 counts that element's sites, in the structure's order.", "The formation energy is relative to bcc K, hcp Sc (ferromagnetic in r²SCAN, unlike the real metal; the moments lower that metal by about 40 meV per Sc atom), α-U and orthorhombic S₈.", "Our list of phases has no other structure of this formula, so none was compared.", "A partly filled 5f shell has several states in r²SCAN, and a calculation can end in one that is up to 0.1 eV per atom above the lowest, with another gap and another ranking of the magnetic orders.", "The moments on uranium are the spins alone, without the orbital moment, which opposes the spin and is usually as large or larger. The real moments on uranium, and their order, may be quite different, or they may vanish.", "Uranium has no stable isotope, so this crystal is radioactive.", "Its gap is called direct or indirect in the zone of the magnetic cell, which is twice as large as the crystal's primitive cell and folds its bands. r²SCAN puts the filled 5f levels of uranium too high and the empty ones too low, so the real gap may be much wider than r²SCAN's.", "r²SCAN can choose the wrong magnetic order, or give one to a crystal that really has none."], "values": {"formation_energy_eV_per_atom": -1.945, "energy_above_hull_meV_per_atom": 14, "cohesive_energy_eV_per_atom": 4.76, "band_gap_eV": 0.26, "gap_is_direct": false, "least_direct_gap_eV": 0.27, "density_g_per_cm3": 3.59, "volume_Å3_per_atom": 24.57, "magnetic_order": "antiferromagnetic", "kind_of_order_is_decided_in_this_method": true, "net_moment_μB_per_formula_unit": 0.0, "formation_energy_with_spin_orbit_eV_per_atom": -1.937, "band_gap_with_spin_orbit_eV": 0.19, "dimensions_of_bonding": 3, "is_polar": false, "nearest_neighbours_Å": {"Sc–S": 2.64, "U–S": 2.8, "K–S": 3.09}, "neighbours": {"K1": "6 S (2 at 3.09 and 4 at 3.21 Å) [KS₆ octahedron, angles 75 to 105°]", "K2": "6 S (2 at 3.10, 2 at 3.20 and 2 at 3.22 Å) [KS₆ octahedron, angles 75 to 105°]", "Sc": "6 S (2 at 2.64 and 4 at 2.65 Å) [ScS₆ octahedron, angles 83 to 93°]", "U": "6 S at 2.80 Å [US₆ octahedron, angles 84 to 96°]", "S1": "2 Sc at 2.65 Å, 1 U at 2.80 Å and 3 K (1 at 3.09 and 2 at 3.20 Å)", "S2": "2 Sc at 2.64 and 2.65 Å, 1 U at 2.80 Å and 3 K (1 at 3.10, 1 at 3.21 and 1 at 3.22 Å)"}, "shortest_distances_of_other_pairs_Å": {"K–K": 3.89, "Sc–U": 3.94, "Sc–Sc": 3.94}, "lowest_mixture_of_other_formulas": [{"formula": "KScS2", "space_group": "R-3m", "share_of_atoms": 0.667, "formation_energy_eV_per_atom": -2.033}, {"formula": "KUS2", "space_group": "R-3m", "share_of_atoms": 0.333, "formation_energy_eV_per_atom": -1.811, "structure_is_from": "Alexandria"}], "energy_above_that_mixture_meV_per_atom": 14}, "structure": {"cell": {"a": 6.829, "b": 11.827, "c": 7.648, "beta": 107.36}, "sites": [["K", "2a", 0, 0, 0], ["K", "4g", 0, 0.3357, 0], ["Sc", "4h", 0, 0.167, 0.5], ["U", "2d", 0, 0.5, 0.5], ["S", "4i", 0.2146, 0, 0.697], ["S", "8j", 0.2417, 0.3245, 0.6977]], "relaxed_in": "r²SCAN", "before_relaxation": {"source": "a calculated one from the Alexandria database", "space_group": "C2/m", "cell": {"a": 6.792, "b": 11.766, "c": 7.684, "beta": 107.14}, "sites": [["K", "2a", 0, 0, 0], ["K", "4g", 0, 0.3339, 0], ["Sc", "4h", 0, 0.1667, 0.5], ["U", "2d", 0, 0.5, 0.5], ["S", "4i", 0.2213, 0, 0.6962], ["S", "8j", 0.2375, 0.3279, 0.6962]]}}, "notes_on_the_results": {"notes": ["Through its 6 S, Sc shares edges with 3 Sc and 3 U. Through its 6 S, U shares edges with 6 Sc. That count leaves out K.", "Spin–orbit coupling changes the gap by at most a third, and on average narrows the direct gaps by under a third of the least one, so the bands are taken not to be inverted by it."]}, "run_times": {"relaxation_and_ground_state": ["The learned potential PET-OMat, first guess at the structure, which DFT may not use (12 atoms): 7 s on 4 vCPUs (AMD EPYC).", "r²SCAN single point (12 atoms, 40 k-points, spin-polarised): 3.4 min on 4 vCPUs (Intel Xeon).", "r²SCAN single point, 9 runs (spin-polarised): from 18 s (12 atoms, 180 k-points, light settings) to 99 s (24 atoms, 180 k-points) on 16 vCPUs, summing to 6.7 min.", "r²SCAN relaxation, 2 runs (spin-polarised): 74 s (24 atoms, 45 k-points, 2 steps) and 4.7 min (12 atoms, 180 k-points, 5 steps) on 16 vCPUs (Intel Xeon).", "r²SCAN single point, 5 runs: from 6 s (12 atoms, 180 k-points, light settings) to 1.8 min (24 atoms, 180 k-points, spin-polarised) on 16 vCPUs, summing to 5.5 min.", "r²SCAN single point with band energies, 4 runs (24 atoms, spin-polarised): from 45 s (24 k-points, bands at 11 k-points) to 6.3 min (180 k-points, bands at 148 k-points) on 16 vCPUs (Intel Xeon), summing to 14 min.", "r²SCAN+SOC single point with band energies, 2 runs (24 atoms, 24 k-points): 2.0 min (with a search for the band edges over many further k-points) and 5.5 min (bands at 11 k-points) on 16 vCPUs (Intel Xeon).", "Together these used 11 vCPU-hours."]}}